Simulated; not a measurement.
{"formula": "C30H10Eu4O26", "space_group": "P-1", "property": "electric field gradients and quadrupole couplings", "method": {"name": "r²SCAN+rVV10", "program": "dft", "known_error": "In our tests on 74 crystals, none a known magnet or with a U, 83 quadrupole couplings lay typically 10% from the measured ones, but small ones can be far off, and in four salts with nearly degenerate d orbitals Fe's Mössbauer splittings were mostly 1.6 to 3 times too large."}, "notes": ["The gradients are for atoms at rest. Vzz is the tensor's principal value of largest size. A coupling is the size of eQVzz/h, for the isotope's tabulated quadrupole moment Q (Stone, IAEA, INDC(NDS)-0833, 2021). A site's number counts its element's sites in the structure's order.", "Spin–orbit coupling is left out, which can move the gradients at and beside Eu. In our tests it moved some heavy elements' by next to nothing, and Bi's in Bi₂Se₃ by over half.", "The gradients are those of the magnetic state, whose order, uneven filling of the orbitals or slight distortion can give a site a gradient or an asymmetry that the structure's symmetry forbids. Where it makes a site's atoms differ, the largest is given. An NQR line leaves out the hyperfine field of that order, which would split it.", "Our tests had no ²H. Where water or a CH₃, NH₃ or NH₄ group turns, a measured coupling is an average, and can be far smaller.", "The remaining notes are on the crystal's structure and ground state.", "r²SCAN puts Eu's filled 4f levels too high, which narrows the gap of a compound of divalent Eu or closes it, and its volume can be 5% too small. It also binds trivalent Eu too weakly, by about 0.6 eV for each Eu atom beyond its usual error, in our test against measurement.", "Beside the open 4f shell of trivalent Ce, Eu or Yb, the gap in r²SCAN+rVV10 usually opens at the 4f levels, and was 4 to 8 times too narrow in our tests on five oxides.", "r²SCAN+rVV10 can choose the wrong magnetic order, or give one to a crystal that really has none."], "caution": "Some of these results are doubtful; see the notes after them.", "values": {"sites": {"Eu1": {"Vzz_1e21_V_per_m2": null}, "Eu2": {"Vzz_1e21_V_per_m2": null}, "H1": {"Vzz_1e21_V_per_m2": 3.76, "asymmetry": 0.11, "isotope": "2H", "quadrupole_coupling_size_MHz": 0.26, "highest_NQR_line_MHz": 0.202}, "H2": {"Vzz_1e21_V_per_m2": 3.86, "asymmetry": 0.11, "isotope": "2H", "quadrupole_coupling_size_MHz": 0.267, "highest_NQR_line_MHz": 0.208}, "H3": {"Vzz_1e21_V_per_m2": 2.77, "asymmetry": 0.02, "isotope": "2H", "quadrupole_coupling_size_MHz": 0.192, "highest_NQR_line_MHz": 0.145}, "H4": {"Vzz_1e21_V_per_m2": 2.77, "asymmetry": 0.06, "isotope": "2H", "quadrupole_coupling_size_MHz": 0.191, "highest_NQR_line_MHz": 0.146}, "H5": {"Vzz_1e21_V_per_m2": 2.83, "asymmetry": 0.09, "isotope": "2H", "quadrupole_coupling_size_MHz": 0.196, "highest_NQR_line_MHz": 0.151}, "C1": {"Vzz_1e21_V_per_m2": 3.86, "asymmetry": 0.48}, "C2": {"Vzz_1e21_V_per_m2": 3.55, "asymmetry": 0.37}, "C3": {"Vzz_1e21_V_per_m2": 2.04, "asymmetry": 0.55}, "C4": {"Vzz_1e21_V_per_m2": 3.97, "asymmetry": 0.18}, "C5": {"Vzz_1e21_V_per_m2": 3.95, "asymmetry": 0.38}, "C6": {"Vzz_1e21_V_per_m2": 2.85, "asymmetry": 0.34}, "C7": {"Vzz_1e21_V_per_m2": 2.28, "asymmetry": 0.38}, "C8": {"Vzz_1e21_V_per_m2": 2.68, "asymmetry": 0.09}, "C9": {"Vzz_1e21_V_per_m2": 3.75, "asymmetry": 0.26}, "C10": {"Vzz_1e21_V_per_m2": 3.88, "asymmetry": 0.31}, "C11": {"Vzz_1e21_V_per_m2": 2.54, "asymmetry": 0.42}, "C12": {"Vzz_1e21_V_per_m2": 2.94, "asymmetry": 0.32}, "C13": {"Vzz_1e21_V_per_m2": 4.07, "asymmetry": 0.4}, "C14": {"Vzz_1e21_V_per_m2": 4.03, "asymmetry": 0.3}, "C15": {"Vzz_1e21_V_per_m2": 2.5, "asymmetry": 0.46}, "O1": {"Vzz_1e21_V_per_m2": -13.0, "asymmetry": 0.33, "Vzz_axis": "at 86° to its shortest bond (to C)", "isotope": "17O", "quadrupole_coupling_size_MHz": 8.04, "highest_NQR_line_MHz": 2.36}, "O2": {"Vzz_1e21_V_per_m2": -11.2, "asymmetry": 0.51, "Vzz_axis": "at 86° to its shortest bond (to C)", "isotope": "17O", "quadrupole_coupling_size_MHz": 6.94, "highest_NQR_line_MHz": 1.99}, "O3": {"Vzz_1e21_V_per_m2": -10.9, "asymmetry": 0.97, "isotope": "17O", "quadrupole_coupling_size_MHz": 6.74, "highest_NQR_line_MHz": 1.79}, "O4": {"Vzz_1e21_V_per_m2": -14.1, "asymmetry": 0.77, "Vzz_axis": "at 89° to the line to its nearest atom, an H", "isotope": "17O", "quadrupole_coupling_size_MHz": 8.71, "highest_NQR_line_MHz": 2.39}, "O5": {"Vzz_1e21_V_per_m2": -12.2, "asymmetry": 0.33, "Vzz_axis": "at 85° to its shortest bond (to C)", "isotope": "17O", "quadrupole_coupling_size_MHz": 7.57, "highest_NQR_line_MHz": 2.22}, "O6": {"Vzz_1e21_V_per_m2": 10.8, "asymmetry": 0.99, "isotope": "17O", "quadrupole_coupling_size_MHz": 6.7, "highest_NQR_line_MHz": 1.78}, "O7": {"Vzz_1e21_V_per_m2": -13.5, "asymmetry": 0.57, "Vzz_axis": "at 87° to its shortest bond (to C)", "isotope": "17O", "quadrupole_coupling_size_MHz": 8.36, "highest_NQR_line_MHz": 2.38}, "O8": {"Vzz_1e21_V_per_m2": -11.1, "asymmetry": 0.8, "Vzz_axis": "at 87° to its shortest bond (to C)", "isotope": "17O", "quadrupole_coupling_size_MHz": 6.87, "highest_NQR_line_MHz": 1.88}, "O9": {"Vzz_1e21_V_per_m2": 10.2, "asymmetry": 0.94, "Vzz_axis": "towards a neighbouring C", "isotope": "17O", "quadrupole_coupling_size_MHz": 6.33, "highest_NQR_line_MHz": 1.69}, "O10": {"Vzz_1e21_V_per_m2": -11.9, "asymmetry": 0.73, "Vzz_axis": "at 89° to its shortest bond (to C)", "isotope": "17O", "quadrupole_coupling_size_MHz": 7.34, "highest_NQR_line_MHz": 2.03}, "O11": {"Vzz_1e21_V_per_m2": -13.4, "asymmetry": 0.48, "Vzz_axis": "at 88° to its shortest bond (to C)", "isotope": "17O", "quadrupole_coupling_size_MHz": 8.3, "highest_NQR_line_MHz": 2.39}, "O12": {"Vzz_1e21_V_per_m2": -13.1, "asymmetry": 0.55, "Vzz_axis": "at 90° to its shortest bond (to C)", "isotope": "17O", "quadrupole_coupling_size_MHz": 8.11, "highest_NQR_line_MHz": 2.31}, "O13": {"Vzz_1e21_V_per_m2": -11.7, "asymmetry": 0.66, "Vzz_axis": "at 87° to its shortest bond (to C)", "isotope": "17O", "quadrupole_coupling_size_MHz": 7.24, "highest_NQR_line_MHz": 2.03}}}, "structure": {"cell": {"a": 7.444, "b": 10.309, "c": 11.467, "alpha": 111.25, "beta": 92.76, "gamma": 111}, "sites": [["Eu", "2i", 0.1986, 0.4144, 0.4403], ["Eu", "2i", 0.2442, 0.1008, 0.1352], ["H", "2i", 0.0891, 0.9335, 0.7458], ["H", "2i", 0.1647, 0.8358, 0.7943], ["H", "2i", 0.1632, 0.3337, 0.7542], ["H", "2i", 0.1713, 0.9927, 0.4473], ["H", "2i", 0.3412, 0.7008, 0.2038], ["C", "2i", 0.0704, 0.1932, 0.9108], ["C", "2i", 0.1434, 0.7597, 0.4973], ["C", "2i", 0.1743, 0.3599, 0.9488], ["C", "2i", 0.2095, 0.4139, 0.8535], ["C", "2i", 0.1998, 0.4267, 0.1903], ["C", "2i", 0.2248, 0.4652, 0.0767], ["C", "2i", 0.2995, 0.5688, 0.8818], ["C", "2i", 0.3077, 0.6198, 0.1052], ["C", "2i", 0.3159, 0.9956, 0.4697], ["C", "2i", 0.3277, 0.6179, 0.7734], ["C", "2i", 0.3307, 0.8757, 0.4927], ["C", "2i", 0.3511, 0.6732, 0.01], ["C", "2i", 0.4358, 0.24, 0.4574], ["C", "2i", 0.4526, 0.8436, 0.0592], ["C", "2i", 0.4816, 0.1196, 0.4774], ["O", "2i", -0.015, 0.8968, 0.2039], ["O", "2i", 0.0097, 0.2168, 0.5106], ["O", "2i", 0.0301, 0.1441, -0.0005], ["O", "2i", 0.0479, 0.8358, 0.7523], ["O", "2i", 0.093, 0.4703, 0.2614], ["O", "2i", 0.1413, 0.6467, 0.5197], ["O", "2i", 0.2751, 0.5167, 0.6625], ["O", "2i", 0.2998, 0.1974, 0.364], ["O", "2i", 0.3038, 0.3633, 0.2196], ["O", "2i", 0.3739, 0.096, 0.9543], ["O", "2i", 0.363, 0.9167, 0.1242], ["O", "2i", 0.4035, 0.7598, 0.8], ["O", "2i", 0.4904, 0.6238, 0.4626]], "relaxed_in": "r²SCAN+rVV10", "starting_structure": "a measured one from the Crystallography Open Database"}, "ground_state": {"method": "r²SCAN+rVV10", "program": "dft", "energy_above_hull_meV_per_atom": 142, "magnetic_order": "ferromagnetic", "kind_of_order_is_decided_in_this_method": false}, "notes_on_the_results": {"notes": ["In 10²¹ V/m², Vzz comes out as +9.07 (asymmetry 0.48) at Eu1 and −5.92 (asymmetry 0.98) at Eu2. That isn't given as a value, since the f shell isn't half full, and this calculation can't be relied on for which of its orbitals are filled.", "By Löwdin's projections, O11's p orbital along the axis of Vzz holds 1.80 electrons, and the two across it 1.50 each on average; O4's p orbital along the axis of Vzz holds 1.90 electrons, and the two across it 1.56 each on average; O7's p orbital along the axis of Vzz holds 1.81 electrons, and the two across it 1.49 each on average. These counts move charge from anions to cations, so they compare only between sites with like neighbours, and to about 0.03 electron. In our tests such counts followed large changes of a gradient, but not always those of about 10%.", "Where the asymmetry is near 1, Vzz's sign and axis say little.", "The remaining notes are on the crystal's structure and ground state.", "Its Eu has a moment of about 6 μB, which marks it as trivalent, or nearly so. The real trivalent ion has no moment in its ground state, since its orbital moment, which is left out here, cancels its spin. r²SCAN+rVV10 also puts its one empty majority-spin 4f level at or just above the Fermi level, which closes any real gap or makes it far too narrow.", "The magnetic order is undecided, since the lowest states are too close to rank with confidence.", "The gap depends on the order: in r²SCAN+rVV10 and on the same k-points, another state, with opposed spins and no net moment, has a gap that is 0.05 eV wider."]}, "run_times": {"this_property": ["r²SCAN+rVV10 single point with electric field gradients (70 atoms, 64 k-points, spin-polarised): 10 min on 16 vCPUs (AMD EPYC).", "r²SCAN+rVV10 single point (70 atoms, 64 k-points, spin-polarised): 12 min on 16 vCPUs (AMD EPYC).", "Together these used 6.0 vCPU-hours."]}}